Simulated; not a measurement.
{"subject": "A step of wet etching: the P–O bond of PO(OH)₂–OPO(OH)₂, attacked in water by water, with 3 further water molecules", "context": "The cluster is a free molecule that stands for one site of phosphosilicate glass, with no lattice to hold it. The etchant is met in rinses and every aqueous bath. Clusters and etchants are crossed systematically, so this needn't be a workable etch, and one step's rate isn't a film's etch rate.", "cluster_smiles": "O=P(O)(O)[O:2][P:1](=O)(O)O", "etchant_smiles": "[OH2:3]", "numbered_atoms": "1 is the centre, 2 leaves it, and 3 or an atom like it attacks. Protons on N, O, S and halogens are free to move, so the names are of the starting forms.", "total_charge": 0, "method": {"search": "A learned potential (OrbMol-v2), with a correction for the solvent that we fitted to DFT, searched at random for the complexes, intermediates and saddles, with protons passing directly or by way of the other molecules. It kept only paths on which the named etchant breaks the named bond, though a water may bind the centre too, and which leave the cluster's other bonds whole. So an attack by another of the molecules, on another bond or on a capping group may be faster. Most of that search ran on a quicker network that we taught to copy the potential, which then refined the lowest. All structures are closed shells, so no path by way of radicals, or of the solid's own electrons and holes, was searched.", "structures_and_vibrations": "B3LYP-D4 in PySCF, in a C-PCM continuum of water with SMD's radii (but at least 2 Å for metals), then converged the lowest candidates, followed each saddle downhill to both its ends by relaxations in short steps, and gave the vibrations, by differences of its forces. Its basis is def2-SVP on H to F, and def2-TZVP on heavier atoms without the main groups' f functions, with diffuse functions on N, chalcogens and halogens. Every structure, vibration and energy here is from DFT or beyond. ", "energies": "Final energies are single points by PySCF, in the def2-TZVPD basis with density fitting, in SMD's continuum of water at 25 °C, with SMD18's radii for Br and I and at least 2 Å for each metal. Elements past Kr have def2's scalar-relativistic core potentials, and there is no other relativity, no spin–orbit coupling and no counterpoise correction. The second continuum is C-PCM, with 1.2 times the van der Waals radii (1.32 Å for H, and at least 2.4 Å for metals) and no surface tensions. The values in a vacuum are on the same structures. There most ions with two or more negative charges don't bind their last electrons, which only the basis holds in. CCSD(T) is a composite estimate of its basis limit in a vacuum, with ωB97M-V's solvation energy added: Hartree–Fock in quadruple zeta, MP2's correlation extrapolated from triple and quadruple zeta (both by PySCF), and Psi4's DLPNO-CCSD(T) less its local MP2 in triple zeta, with its normal cut-offs, but for a tight one on pairs and looser ones on triples. The bases are jun-cc-pV(n+d)Z for H, B to F and Al to Cl, cc-pwCVnZ for the d block, and aug-cc-pwCVnZ less its highest diffuse shell for the heavier p block, with core potentials from Cu on. The d block's outer cores and the heavier p block's d shells are correlated, and other cores are frozen. On 14 small reactions of ours, the local approximation was 0.014 eV (0.6% of their mean size) from canonical CCSD(T) on average, and at most 0.04 eV (3%), and bound every complex a little too weakly.", "charges_and_bond_orders": "Charges, Wiberg's bond orders (both in intrinsic atomic orbitals) and frontier levels are ωB97M-V's in SMD. Atoms are numbered by their lines in that point's own structure, and angles are in degrees.", "free_energies": "A free energy adds to each method's energy the zero-point and thermal terms of a rigid rotor and harmonic oscillator, with Grimme's free-rotor entropy for soft modes, at 1 mol/L. Each state is the lowest arrangement that was found for it, with no symmetry number or entropy of conformers, so values are for one bond. Changes of conformer and of hydrogen bonds, the moves of protons away from an intermediate's centre or within the reactants' and products' complexes, and a metal's uptake of water are all taken to be fast.", "barriers_and_rates": "The barrier is the largest rise in free energy along the path, from the separate reactants, their complex, or any intermediate that is reached before that rise's top. B3LYP-D4, with estimated thermal terms, judges which minima off the path are so reached. But where such a minimum seemed deep enough to raise the barrier, and its way in lay within about 30 kJ/mol of that top, ωB97M-V at 25 °C settles it for all methods. Every method's barrier is along the path that is lowest by ωB97M-V, which needn't be its own lowest. Rates are Eyring's, with no tunnelling or recrossing. The continuum is that of pure water at 25 °C at every temperature, which is a rough stand-in for a hot or concentrated bath, and its own entropy is counted in the energy. Bringing molecules together costs a gas's entropy here, so a barrier from the separate reactants probably grows too fast with temperature, by roughly 15 kJ/mol in 100 K, and these rates give no reliable activation energy."}, "known_errors": "These calculations missed their check against measurements, in every method. On 31 measured rates of molecules in water, ωB97M-V's barriers are 13 kJ/mol (17%) off on average, which is over a hundredfold in rate. It orders 49 of 53 clearly different pairs of molecules' rates rightly, but its differences are about as far off as the measured ones are large. Against 19 etch rates of Si, Ge and their compounds, each taken as one site's barrier, it's 27 kJ/mol (30%) off, and orders only 16 of 21 clear pairs rightly, so it doesn't predict selectivities. Its 22 activation energies are 30 kJ/mol (51%) too low on average. No molecule tested an oxidation, fluoride's attack on Si, or any bond of Si or Ge but Si–O, and nothing tested HfO₂, ZrO₂, a low-k film or any III–V compound but AlN. For 11 hydrolyses on phosphorus, ωB97M-V's barriers are 12 kJ/mol (12%) off on average. In our own tests, three new searches in place of the one, with an earlier and less thorough way of following them up, moved 102 barriers by 4 kJ/mol (6%) on average, 13 of them by over 10, and by at most 26. Converging and vibrating the structures again in a triple-zeta basis on every atom moved 21 smaller cases' barriers by 1.2 kJ/mol (1.4%) on average, and by at most 4. The forces leave out the grid's response. Adding it, on a finer grid, moved 34 structures' free energies by 0.3 kJ/mol on average (0.4% of a typical barrier), and by at most 3.", "separate_reactants": {"about": "The zero of every level is the cluster alone at 1 mol/L, and the etchant together with its waters at 13.8 mol/L, which is pure water's 55.3 shared among such clusters, each in the continuum.", "cluster": {"centre": "P6", "centre's_charge": 2.28, "centre's_neighbours": [{"atoms": "P6–O5", "group": "O(P), which leaves", "length_ang": 1.608, "bond_order": 0.7, "charge": -0.93, "hydrogen_bonds_accepted": 0}, {"atoms": "P6–O7", "group": "O", "length_ang": 1.475, "bond_order": 1.2, "charge": -1.03, "hydrogen_bonds_accepted": 1, "angle_from_the_leaving_atom": 110}, {"atoms": "P6–O8", "group": "OH", "length_ang": 1.564, "bond_order": 0.82, "charge": -0.83, "hydrogen_bonds_accepted": 0, "angle_from_the_leaving_atom": 106}, {"atoms": "P6–O9", "group": "OH", "length_ang": 1.561, "bond_order": 0.82, "charge": -0.83, "hydrogen_bonds_accepted": 0, "angle_from_the_leaving_atom": 104}], "highest_filled_eV": -11.633, "lowest_empty_eV": 0.634}, "etchant_with_its_waters": {"molecules": "4 H₂O", "highest_filled_eV": -11.552}}, "mechanism": "direct: no adduct of the new group was found to lie on the path", "lowest_path_found": [{"point": "the reactants' complex", "molecules": "H₄P₂O₇ + 4 H₂O", "free_energy_at_25_C_kJ_per_mol": {"ωB97M-V": -39.1, "PBE0-D3(BJ)": -51.1, "r²SCAN-D4": -52.9, "LC-ωPBE-D3(BJ)": -42.5, "CCSD(T)": -33.7, "ωB97M-V in C-PCM": -32.4}, "energy_without_thermal_terms_by_ωB97M-V_kJ_per_mol": -97.5, "centre": "P6", "centre's_charge": 2.28, "centre's_neighbours": [{"atoms": "P6–O5", "group": "O(P), which leaves", "length_ang": 1.604, "bond_order": 0.69, "charge": -0.94, "hydrogen_bonds_accepted": 0}, {"atoms": "P6–O7", "group": "O", "length_ang": 1.478, "bond_order": 1.17, "charge": -1.04, "hydrogen_bonds_accepted": 1, "angle_from_the_leaving_atom": 113}, {"atoms": "P6–O8", "group": "OH", "length_ang": 1.55, "bond_order": 0.86, "charge": -0.89, "hydrogen_bonds_accepted": 0, "angle_from_the_leaving_atom": 103}, {"atoms": "P6–O9", "group": "OH", "length_ang": 1.562, "bond_order": 0.83, "charge": -0.87, "hydrogen_bonds_accepted": 0, "angle_from_the_leaving_atom": 106}]}, {"point": "saddle 1", "what": "Between the two ends of its descents, P6–O13 forms, P6–O5 breaks, H17 moves from O9 to O5, H22 moves from O12 to O10 and H25 moves from O13 to O12.", "unstable_mode_per_cm": "630i", "that_mode_mostly_changes": ["O13–H25", "O12–H25"], "free_energy_at_25_C_kJ_per_mol": {"ωB97M-V": 64.3, "PBE0-D3(BJ)": 56.7, "r²SCAN-D4": 49.8, "LC-ωPBE-D3(BJ)": 59.4, "CCSD(T)": 73.9, "ωB97M-V in C-PCM": 76.6}, "energy_without_thermal_terms_by_ωB97M-V_kJ_per_mol": 8.3, "centre": "P6", "centre's_charge": 2.2, "centre's_neighbours": [{"atoms": "P6–O5", "group": "O(P), which leaves", "length_ang": 1.848, "bond_order": 0.45, "charge": -0.99, "hydrogen_bonds_accepted": 0}, {"atoms": "P6–O7", "group": "OH", "length_ang": 1.587, "bond_order": 0.81, "charge": -0.85, "hydrogen_bonds_accepted": 0, "angle_from_the_leaving_atom": 90}, {"atoms": "P6–O8", "group": "O", "length_ang": 1.51, "bond_order": 1.04, "charge": -1.02, "hydrogen_bonds_accepted": 2, "angle_from_the_leaving_atom": 95}, {"atoms": "P6–O9", "group": "OH", "length_ang": 1.603, "bond_order": 0.78, "charge": -0.83, "hydrogen_bonds_accepted": 0, "angle_from_the_leaving_atom": 86}, {"atoms": "P6–O13", "group": "OH", "length_ang": 1.782, "bond_order": 0.5, "charge": -0.74, "hydrogen_bonds_accepted": 1, "angle_from_the_leaving_atom": 172}], "other_changing_bonds": [{"atoms": "O10–H22", "length_ang": 1.604, "bond_order": 0.16}, {"atoms": "O12–H25", "length_ang": 1.204, "bond_order": 0.42}, {"atoms": "O13–H25", "length_ang": 1.213, "bond_order": 0.41}]}, {"point": "the products' complex", "molecules": "2 H₃PO₄ + 3 H₂O", "free_energy_at_25_C_kJ_per_mol": {"ωB97M-V": -63.0, "PBE0-D3(BJ)": -76.5, "r²SCAN-D4": -78.8, "LC-ωPBE-D3(BJ)": -67.7, "CCSD(T)": -58.0, "ωB97M-V in C-PCM": -62.8}, "energy_without_thermal_terms_by_ωB97M-V_kJ_per_mol": -114.9, "centre": "P6", "centre's_charge": 2.28, "centre's_neighbours": [{"atoms": "P6–O5", "group": "OH(P), which leaves", "length_ang": 3.66, "bond_order": 0, "charge": -0.88, "hydrogen_bonds_accepted": 0}, {"atoms": "P6–O7", "group": "O", "length_ang": 1.497, "bond_order": 1.06, "charge": -1.0, "hydrogen_bonds_accepted": 2}, {"atoms": "P6–O8", "group": "OH", "length_ang": 1.578, "bond_order": 0.79, "charge": -0.85, "hydrogen_bonds_accepted": 0}, {"atoms": "P6–O9", "group": "OH", "length_ang": 1.558, "bond_order": 0.84, "charge": -0.89, "hydrogen_bonds_accepted": 0}, {"atoms": "P6–O11", "group": "OH", "length_ang": 1.558, "bond_order": 0.85, "charge": -0.89, "hydrogen_bonds_accepted": 0}]}], "barrier": {"at_25_C_kJ_per_mol": {"ωB97M-V": 103.3, "PBE0-D3(BJ)": 107.8, "r²SCAN-D4": 102.8, "LC-ωPBE-D3(BJ)": 101.9, "CCSD(T)": 107.6, "ωB97M-V in C-PCM": 108.9}, "range_over_the_methods_kJ_per_mol": 7.0, "that_range_as_percent_of_ωB97M-V's_barrier": 7, "by_ωB97M-V_it_runs": "from the reactants' complex to saddle 1", "its_parts_by_ωB97M-V_kJ_per_mol": {"energy_in_a_vacuum": 157.5, "the_continuum": -51.7, "zero_point_energy": -3.5, "thermal_enthalpy": -1.3, "minus_T_times_entropy": 2.3}, "the_same_rise_by_the_structures'_B3LYP-D4_kJ_per_mol": 123.2}, "rates": [{"celsius": 25, "barrier_by_ωB97M-V_kJ_per_mol": 103.3, "log10_of_the_rate_per_second_in_pure_water": {"ωB97M-V": -5.3, "PBE0-D3(BJ)": -6.1, "r²SCAN-D4": -5.2, "LC-ωPBE-D3(BJ)": -5.1, "CCSD(T)": -6.1, "ωB97M-V in C-PCM": -6.3}}, {"celsius": 80, "barrier_by_ωB97M-V_kJ_per_mol": 103.9, "log10_of_the_rate_per_second_in_pure_water": {"ωB97M-V": -2.5, "PBE0-D3(BJ)": -3.2, "r²SCAN-D4": -2.4, "LC-ωPBE-D3(BJ)": -2.3, "CCSD(T)": -3.1, "ωB97M-V in C-PCM": -3.3}}, {"celsius": 160, "barrier_by_ωB97M-V_kJ_per_mol": 104.7, "log10_of_the_rate_per_second_in_pure_water": {"ωB97M-V": 0.3, "PBE0-D3(BJ)": -0.2, "r²SCAN-D4": 0.4, "LC-ωPBE-D3(BJ)": 0.5, "CCSD(T)": -0.2, "ωB97M-V in C-PCM": -0.3}}], "another_path": {"mechanism": "dissociative: the bond breaks before the new group binds", "points": ["the reactants' complex", {"point": "held point 1", "what": "No lower saddle was found for this part, in which P6–O5 breaks, H16 moves from O8 to O11, H17 moves from O12 to O10 and H20 moves from O11 to O1. In its place this is the structure relaxed with O5–P6 held apart, from which DFT falls to the bonded side when it's let go.", "force_left_on_that_bond_eV_per_ang": 0.14, "free_energy_at_25_C_kJ_per_mol": {"ωB97M-V": 81.3, "PBE0-D3(BJ)": 67.8, "r²SCAN-D4": 59.5, "LC-ωPBE-D3(BJ)": 87.6, "CCSD(T)": 85.8, "ωB97M-V in C-PCM": 91.4}, "energy_without_thermal_terms_by_ωB97M-V_kJ_per_mol": 33.7, "centre": "P6", "centre's_charge": 2.17, "centre's_neighbours": [{"atoms": "P6–O5", "group": "O(P), which leaves", "length_ang": 3.325, "bond_order": 0, "charge": -1.02, "hydrogen_bonds_accepted": 1}, {"atoms": "P6–O7", "group": "O", "length_ang": 1.482, "bond_order": 1.22, "charge": -0.99, "hydrogen_bonds_accepted": 1, "angle_from_the_leaving_atom": 100}, {"atoms": "P6–O8", "group": "O", "length_ang": 1.481, "bond_order": 1.22, "charge": -0.99, "hydrogen_bonds_accepted": 1, "angle_from_the_leaving_atom": 89}, {"atoms": "P6–O9", "group": "O", "length_ang": 1.486, "bond_order": 1.18, "charge": -0.99, "hydrogen_bonds_accepted": 1, "angle_from_the_leaving_atom": 81}]}, {"point": "intermediate 1", "what": "an intermediate with the bond broken and nothing in its place", "molecules": "H₃PO₄ + PO₃⁻ + H₃O⁺ + 3 H₂O", "free_energy_at_25_C_kJ_per_mol": {"ωB97M-V": 81.1, "PBE0-D3(BJ)": 65.8, "r²SCAN-D4": 58.9, "LC-ωPBE-D3(BJ)": 86.5, "CCSD(T)": 82.9, "ωB97M-V in C-PCM": 90.8}, "energy_without_thermal_terms_by_ωB97M-V_kJ_per_mol": 33.9, "centre": "P6", "centre's_charge": 2.18, "centre's_neighbours": [{"atoms": "P6–O5", "group": "O(P), which leaves", "length_ang": 4.342, "bond_order": 0, "charge": -1.02, "hydrogen_bonds_accepted": 1}, {"atoms": "P6–O7", "group": "O", "length_ang": 1.485, "bond_order": 1.19, "charge": -0.97, "hydrogen_bonds_accepted": 1, "angle_from_the_leaving_atom": 70}, {"atoms": "P6–O8", "group": "O", "length_ang": 1.489, "bond_order": 1.15, "charge": -0.96, "hydrogen_bonds_accepted": 2, "angle_from_the_leaving_atom": 56}, {"atoms": "P6–O9", "group": "O", "length_ang": 1.472, "bond_order": 1.28, "charge": -1.0, "hydrogen_bonds_accepted": 0, "angle_from_the_leaving_atom": 153}]}, {"point": "saddle 2", "what": "Between the two ends of its descents, H19 moves from O10 to O5.", "unstable_mode_per_cm": "234i", "that_mode_mostly_changes": ["O10–H19", "O5–H19"], "free_energy_at_25_C_kJ_per_mol": {"ωB97M-V": 78.1, "PBE0-D3(BJ)": 60.5, "r²SCAN-D4": 51.9, "LC-ωPBE-D3(BJ)": 81.8, "CCSD(T)": 82.3, "ωB97M-V in C-PCM": 82.4}, "energy_without_thermal_terms_by_ωB97M-V_kJ_per_mol": 43.5, "note": "By ωB97M-V, with the thermal terms, it lies under a neighbouring minimum, and so is no barrier from that side.", "centre": "P6", "centre's_charge": 2.18, "centre's_neighbours": [{"atoms": "P6–O5", "group": "OH(P), which leaves", "length_ang": 4.297, "bond_order": 0, "charge": -0.92, "hydrogen_bonds_accepted": 0}, {"atoms": "P6–O7", "group": "O", "length_ang": 1.474, "bond_order": 1.28, "charge": -1.01, "hydrogen_bonds_accepted": 0, "angle_from_the_leaving_atom": 137}, {"atoms": "P6–O8", "group": "O", "length_ang": 1.48, "bond_order": 1.22, "charge": -0.98, "hydrogen_bonds_accepted": 1, "angle_from_the_leaving_atom": 85}, {"atoms": "P6–O9", "group": "O", "length_ang": 1.493, "bond_order": 1.13, "charge": -0.96, "hydrogen_bonds_accepted": 2, "angle_from_the_leaving_atom": 49}], "other_changing_bonds": [{"atoms": "O5–H19", "length_ang": 1.13, "bond_order": 0.5}, {"atoms": "O10–H19", "length_ang": 1.3, "bond_order": 0.33}], "other_imaginary_modes_counted_as_real_per_cm": ["11i"]}, {"point": "intermediate 2", "what": "an intermediate with the bond broken and nothing in its place", "molecules": "H₃PO₄ + PO₃⁻ + H₃O⁺ + 3 H₂O", "free_energy_at_25_C_kJ_per_mol": {"ωB97M-V": 84.4, "PBE0-D3(BJ)": 70.5, "r²SCAN-D4": 60.4, "LC-ωPBE-D3(BJ)": 89.6, "CCSD(T)": 92.3, "ωB97M-V in C-PCM": 96.8}, "energy_without_thermal_terms_by_ωB97M-V_kJ_per_mol": 36.4, "centre": "P6", "centre's_charge": 2.16, "centre's_neighbours": [{"atoms": "P6–O5", "group": "OH(P), which leaves", "length_ang": 2.76, "bond_order": 0.04, "charge": -0.87, "hydrogen_bonds_accepted": 0}, {"atoms": "P6–O7", "group": "O", "length_ang": 1.481, "bond_order": 1.22, "charge": -1.0, "hydrogen_bonds_accepted": 1, "angle_from_the_leaving_atom": 92}, {"atoms": "P6–O8", "group": "O", "length_ang": 1.483, "bond_order": 1.2, "charge": -0.99, "hydrogen_bonds_accepted": 1, "angle_from_the_leaving_atom": 94}, {"atoms": "P6–O9", "group": "O", "length_ang": 1.487, "bond_order": 1.17, "charge": -1.0, "hydrogen_bonds_accepted": 1, "angle_from_the_leaving_atom": 88}]}, {"point": "held point 2", "what": "No lower saddle was found for this part, in which P6–O11 forms. In its place this is the structure relaxed with P6–O11 held apart, from which DFT falls to the bonded side when it's let go.", "force_left_on_that_bond_eV_per_ang": 0.1, "free_energy_at_25_C_kJ_per_mol": {"ωB97M-V": 89.1, "PBE0-D3(BJ)": 74.4, "r²SCAN-D4": 65.9, "LC-ωPBE-D3(BJ)": 94.7, "CCSD(T)": 93.3, "ωB97M-V in C-PCM": 99.3}, "energy_without_thermal_terms_by_ωB97M-V_kJ_per_mol": 38.1, "centre": "P6", "centre's_charge": 2.17, "centre's_neighbours": [{"atoms": "P6–O5", "group": "OH(P), which leaves", "length_ang": 3.709, "bond_order": 0, "charge": -0.87, "hydrogen_bonds_accepted": 0}, {"atoms": "P6–O7", "group": "O", "length_ang": 1.48, "bond_order": 1.22, "charge": -0.98, "hydrogen_bonds_accepted": 1, "angle_from_the_leaving_atom": 87}, {"atoms": "P6–O8", "group": "O", "length_ang": 1.473, "bond_order": 1.28, "charge": -1.01, "hydrogen_bonds_accepted": 0, "angle_from_the_leaving_atom": 150}, {"atoms": "P6–O9", "group": "O", "length_ang": 1.493, "bond_order": 1.12, "charge": -0.96, "hydrogen_bonds_accepted": 2, "angle_from_the_leaving_atom": 33}, {"atoms": "P6–O11", "group": "OH₂", "length_ang": 3.327, "bond_order": 0, "charge": -0.74, "hydrogen_bonds_accepted": 1, "angle_from_the_leaving_atom": 74}]}, "the products' complex"], "barrier_at_25_C_kJ_per_mol": {"ωB97M-V": 128.2, "PBE0-D3(BJ)": 125.6, "r²SCAN-D4": 118.8, "LC-ωPBE-D3(BJ)": 137.1, "CCSD(T)": 127.0, "ωB97M-V in C-PCM": 131.7}}, "net_reaction": {"about": "That bond's reaction with the neutral reagent, between separate molecules in the continuum with no explicit water, each at 1 mol/L but for water, which is pure. Against eight measured equilibria, ωB97M-V's net reactions are 28 kJ/mol (109%) too favourable for the four in which HF replaces a borate's OH, and 6 (47%) off on average for the rest.", "smiles": "O + O=P(O)(O)OP(=O)(O)O >> O=P(O)(O)O + O=P(O)(O)O", "free_energy_at_25_C_kJ_per_mol": {"ωB97M-V": -27.7, "PBE0-D3(BJ)": -26.0, "r²SCAN-D4": -27.0, "LC-ωPBE-D3(BJ)": -25.9, "CCSD(T)": -26.2, "ωB97M-V in C-PCM": -25.3}, "energy_without_thermal_terms_by_ωB97M-V_kJ_per_mol": -11.7}, "other_saddles_or_held_points": {"about": "These are the structures' own B3LYP-D4 energies, with no thermal terms, above the reactants' complex. None is on the paths above.", "list": [{"between": ["the reactants' complex", "intermediate 2"], "is_a_saddle": true, "energy_kJ_per_mol": 120.7, "changing_bonds_ang": ["O–P 2.44", "O–H 1.08", "O–H 1.40"]}, {"between": ["the products' complex", "intermediate 1"], "is_a_saddle": true, "energy_kJ_per_mol": 124.9, "changing_bonds_ang": ["P–O 3.11"]}]}, "starts_in_the_search": 8802, "series": ["PO(OH)₂ bound to a bridge, in which what changes is the group that leaves", "PO(OH)₂–OPO(OH)₂ with each etchant"], "structures_ang": {"the separate cluster": ["O -0.578 -0.201 -2.831", "P -0.527 -0.591 -1.422", "O -1.916 -0.694 -0.712", "O 0.151 -1.978 -1.102", "O 0.312 0.488 -0.564", "P 0.340 0.759 1.021", "O -0.863 0.176 1.643", "O 1.729 0.255 1.533", "O 0.574 2.297 1.148", "H -1.868 -0.530 0.266", "H 1.006 -2.145 -1.539", "H 1.813 -0.707 1.668", "H -0.173 2.870 0.891"], "the reactants' complex": ["O -1.903 1.626 0.514", "P -0.666 1.623 -0.294", "O -0.798 0.995 -1.727", "O -0.040 3.019 -0.499", "O 0.419 0.719 0.472", "P 1.724 -0.178 0.214", "O 2.917 0.623 -0.135", "O 1.887 -0.931 1.559", "O 1.346 -1.179 -0.924", "O -0.176 -2.099 2.449", "O -1.199 -1.598 -1.265", "O -2.340 -1.068 1.129", "O 2.372 3.065 -1.207", "H -1.065 0.029 -1.725", "H 0.953 3.063 -0.839", "H 1.046 -1.432 1.916", "H 0.382 -1.473 -1.010", "H -0.983 -1.732 2.006", "H -0.169 -3.044 2.232", "H -1.726 -1.571 -0.425", "H -1.577 -2.288 -1.832", "H -2.331 -0.087 1.028", "H -3.237 -1.306 1.411", "H 2.684 2.184 -0.878", "H 2.481 3.038 -2.171"], "saddle 1": ["O -0.757 2.648 -3.005", "P -0.514 2.010 -1.693", "O -1.486 2.569 -0.579", "O 0.934 2.298 -1.106", "O -0.680 0.460 -1.714", "P -0.898 -0.728 -0.316", "O 0.618 -1.176 -0.455", "O -1.316 0.322 0.685", "O -1.949 -1.486 -1.258", "O 0.360 0.749 2.777", "O 2.454 0.231 -1.850", "O 0.063 -1.832 2.928", "O -1.146 -2.055 0.847", "H -1.567 1.848 0.118", "H 1.612 1.625 -1.393", "H -0.212 0.738 1.969", "H -2.061 -1.026 -2.108", "H 1.236 1.031 2.471", "H 2.531 0.109 -2.810", "H 1.203 -0.641 -1.054", "H 3.348 0.099 -1.495", "H 0.259 -0.838 2.991", "H -0.511 -2.056 3.680", "H -0.972 -2.935 0.470", "H -0.550 -1.964 1.900"], "the products' complex": ["O -1.748 -0.627 -0.825", "P -1.862 -1.214 0.544", "O -2.386 -0.222 1.624", "O -2.929 -2.372 0.646", "O -0.520 -1.857 1.043", "P 2.173 0.421 0.064", "O 1.375 -0.103 1.217", "O 3.632 0.737 0.575", "O 1.631 1.765 -0.508", "O 0.323 -1.272 -2.443", "O 2.360 -0.606 -1.092", "O -0.836 1.928 -1.070", "O -0.577 1.386 2.428", "H -1.688 0.451 1.984", "H -2.941 -2.995 -0.103", "H 4.256 1.072 -0.094", "H 0.621 1.818 -0.749", "H -0.472 -1.062 -1.888", "H 0.233 -0.728 -3.241", "H 1.521 -0.859 -1.653", "H 0.267 -1.216 1.082", "H -1.222 1.019 -1.013", "H -0.969 2.212 -1.988", "H 0.227 0.937 2.067", "H -0.466 1.386 3.391"], "held point 1": ["O -0.782 2.655 -1.086", "P 0.059 1.622 -0.283", "O 0.992 0.822 -1.271", "O 1.040 2.538 0.523", "O -0.775 0.703 0.557", "P -1.452 -1.837 -1.479", "O -1.517 -2.949 -0.502", "O -2.684 -1.135 -1.907", "O -0.135 -1.434 -2.038", "O 0.514 -0.758 2.182", "O -2.633 1.591 -2.499", "O 0.696 -3.082 1.169", "O 2.551 0.968 2.082", "H 0.599 -0.034 -1.611", "H -0.059 -3.132 0.537", "H -2.667 0.623 -2.315", "H 0.655 -1.698 1.766", "H 1.380 -0.256 2.208", "H -0.073 -0.211 1.533", "H -1.545 2.245 -1.648", "H -3.512 1.927 -2.264", "H 2.823 1.337 2.939", "H 1.493 -3.218 0.631", "H 3.374 0.687 1.649", "H 1.659 2.027 1.125"], "intermediate 1": ["O -2.000 1.892 -1.056", "P -0.814 1.425 -0.152", "O 0.246 0.673 -1.046", "O -0.139 2.765 0.250", "O -1.256 0.572 1.000", "P -0.553 -3.000 -1.367", "O 0.024 -3.164 -0.008", "O -0.659 -1.632 -1.945", "O -1.007 -4.168 -2.139", "O 0.258 -1.277 1.769", "O -2.997 -0.107 -2.359", "O 1.731 2.522 1.976", "O 2.590 -0.108 1.655", "H -0.040 -0.240 -1.347", "H 0.620 2.688 0.944", "H -3.142 0.080 -3.300", "H 0.198 -2.006 1.071", "H 1.191 -0.885 1.731", "H -0.391 -0.515 1.472", "H -2.444 1.139 -1.587", "H -2.248 -0.742 -2.334", "H 2.105 1.614 1.877", "H 2.470 3.126 1.800", "H 3.241 -0.417 2.307", "H 3.016 -0.234 0.789"], "saddle 2": ["O -2.121 1.717 -0.777", "P -0.824 1.288 -0.059", "O 0.200 0.665 -1.061", "O -0.229 2.618 0.450", "O -1.128 0.291 1.062", "P -0.666 -2.847 -1.836", "O -0.405 -4.298 -1.830", "O -1.890 -2.286 -2.449", "O 0.328 -1.923 -1.216", "O 0.495 -1.453 1.532", "O -3.301 0.028 -2.209", "O 1.802 2.532 1.939", "O 2.764 -0.046 1.991", "H 0.203 -0.343 -1.157", "H 0.622 2.569 1.056", "H -2.754 -0.791 -2.301", "H 0.595 -1.854 0.642", "H 1.361 -1.001 1.720", "H -0.373 -0.511 1.313", "H -2.605 1.004 -1.375", "H -3.412 0.369 -3.110", "H 2.190 1.622 1.958", "H 2.506 3.109 1.603", "H 3.220 -0.267 2.820", "H 3.425 -0.192 1.294"], "intermediate 2": ["O -1.935 1.623 -1.047", "P -0.661 1.241 -0.250", "O 0.541 0.967 -1.231", "O -0.289 2.329 0.699", "O -1.009 -0.143 0.425", "P -0.678 -2.355 -1.192", "O -0.112 -3.140 -0.071", "O -2.119 -2.457 -1.529", "O 0.214 -1.529 -2.048", "O 0.733 -1.363 1.901", "O -3.105 -0.090 -2.511", "O 2.007 2.469 1.718", "O 2.941 0.174 1.458", "H 0.511 0.059 -1.651", "H 1.060 2.444 1.285", "H -4.066 -0.049 -2.380", "H 0.520 -1.585 2.821", "H 0.620 -2.189 1.380", "H -0.344 -0.504 1.102", "H -2.401 0.909 -1.639", "H -2.833 -0.989 -2.206", "H 2.436 1.502 1.586", "H 2.547 3.114 1.228", "H 2.186 -0.451 1.607", "H 3.236 0.015 0.547"], "held point 2": ["O 2.236 2.373 -1.459", "P 1.276 1.164 -1.112", "O 1.837 0.401 0.135", "O 1.103 0.218 -2.250", "O 0.007 1.964 -0.676", "P -1.822 -0.017 1.871", "O -0.891 0.543 2.876", "O -2.756 -1.107 2.202", "O -1.835 0.558 0.492", "O 1.609 1.508 2.391", "O 0.483 -2.060 0.613", "O -2.650 -0.961 -1.652", "O -0.290 -1.908 -1.837", "H 1.790 0.902 1.048", "H -2.516 -0.394 -0.857", "H -0.012 -2.101 -0.872", "H 1.609 2.476 2.337", "H 0.680 1.254 2.615", "H -0.706 1.429 -0.198", "H 3.075 2.122 -1.884", "H 1.030 -2.801 0.916", "H -3.325 -1.610 -1.400", "H 1.076 -1.280 0.584", "H 0.263 -1.085 -2.084", "H -1.272 -1.587 -1.797"]}, "run_times": ["search by a learned potential (OrbMol-v2) plus a model of solvation (25 atoms): 846 s on 32 vCPUs (AMD EPYC).", "convergence of saddles, with the descents to their ends, by B3LYP-D4 in C-PCM water, in PySCF, 6 runs (25 atoms): 266 to 929 s each on 8 vCPUs (AMD EPYC).", "relaxation of the lowest candidates by B3LYP-D4 in C-PCM water, in PySCF, 5 runs (25 atoms): 69 to 819 s each on 8 vCPUs (AMD EPYC).", "vibrations by B3LYP-D4 in C-PCM water, in PySCF, 9 runs (13 to 25 atoms): 188 to 1,128 s each on 16 vCPUs (AMD EPYC, Intel Xeon).", "def2-TZVPD single points in PySCF, in four functionals in SMD water, and in ωB97M-V also in C-PCM and a vacuum, 14 runs (3 to 25 atoms): 18 to 1,424 s each on 4 vCPUs (AMD EPYC, Intel Xeon).", "search by a learned potential (OrbMol-v2) plus a model of solvation, 3 runs (12 to 13 atoms): 131 to 287 s each on 16 vCPUs (AMD EPYC).", "relaxation of the lowest candidates by B3LYP-D4 in C-PCM water, in PySCF, 4 runs (3 to 13 atoms): 17 to 164 s each on 4 vCPUs (AMD EPYC).", "vibrations by B3LYP-D4 in C-PCM water, in PySCF, 3 runs (3 to 12 atoms): 7 to 235 s each on 4 vCPUs (AMD EPYC, Intel Xeon).", "search by a learned potential (OrbMol-v2) plus a model of solvation, 2 runs (3 to 8 atoms): 10 to 161 s each on 4 vCPUs (AMD EPYC)."]}